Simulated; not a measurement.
{"formula": "SrY2O4", "space_group": "Pnma", "property": "core-level shift in X-ray photoemission", "of": {"line": "Y 3d", "reference": "yttrium, in space group 194"}, "method": {"name": "r²SCAN without spin–orbit coupling, with a core electron taken out of one atom in a supercell of 84 atoms, and the valence electrons relaxed (ΔSCF). Our own script subtracts the reference crystal's result", "program": "VASP 6.6.1, with our DFT code and pydefect 0.10.1 for a charged supercell's images", "known_error": "In our tests on 16 lines of oxides with a gap, 11 shifts were 0.4 to 1.5 eV above the measured ones, by 1.1 on average, and the others, which were Ti's and those of the narrow-gap Bi₂O₂Se, were up to 0.8 below them."}, "notes": ["The hole leaves the supercell charged. The screening part includes a correction of +0.49 eV for its periodic images, with the electrons' permittivity of 3.8 to 3.9 that our DFT code gives in r²SCAN.", "Counted from the valence band's top, as the known error's measurements of such crystals are too, a shift tells as much of that top as of the atom's charge. Counted from the Fermi level, as most spectra are, the line would lie higher by up to that top's real distance from the conduction band. The top is r²SCAN's, whose error differs between kinds of state, so a small shift between two crystals with unlike tops may be the functional's.", "The sites of Y are numbered as the structure lists them, and a value without a site is the mean over its atoms.", "A positive shift is a higher binding energy than the reference's. The initial-state part is from the level's depth in the ground state, and the screening part is positive where the hole is screened less well than in the reference. Satellites, vibrations and surfaces are left out.", "The level's depth is from the crystal's own cell, and the screening part from two runs of the supercell with the same settings, with the hole and without. There the hole's atom is a species of its own, and the others may have softer PAW files.", "The reference was calculated at its measured structure.", "The remaining notes are on the crystal's structure and ground state.", "The gap in r²SCAN is typically 20 to 30% too narrow, by our tests."], "structure": {"cell": {"a": 10.073, "b": 3.409, "c": 11.921}, "sites": [["Sr", "4c", 0.2472, 0.25, 0.1496], ["Y", "4c", 0.0769, 0.25, 0.3879], ["Y", "4c", 0.0771, 0.25, 0.8895], ["O", "4c", 0.075, 0.25, 0.5774], ["O", "4c", 0.2886, 0.25, 0.825], ["O", "4c", 0.3743, 0.25, 0.5199], ["O", "4c", 0.4855, 0.25, 0.2839]], "relaxed_in": "r²SCAN", "starting_structure": "a measured one from the Crystallography Open Database"}, "values": {"binding_energy_from_the_valence_band_top_eV": 154.56, "binding_energy_shift_eV": -1.24, "initial_state_part_eV": -3.62, "screening_part_eV": 2.38, "binding_energy_from_the_valence_band_top_by_site_eV": {"Y1": 154.71, "Y2": 154.42}, "binding_energy_shift_by_site_eV": {"Y1": -1.09, "Y2": -1.38}, "initial_state_part_by_site_eV": {"Y1": -3.45, "Y2": -3.78}, "screening_part_by_site_eV": {"Y1": 2.35, "Y2": 2.4}, "counted_from": "the valence band's top", "reference_counted_from": "the Fermi level"}, "ground_state": {"method": "r²SCAN", "program": "our DFT code", "energy_above_hull_meV_per_atom": 0, "magnetic_order": "none"}, "run_times": {"this_property": ["Our DFT code, r²SCAN DFPT permittivity and Born charges with their ground state (28 atoms, 24 k-points, 24-point k-mesh for the field's response in a reduced basis): 5.2 min on 16 vCPUs (AMD EPYC).", "pydefect, image-charge correction: 2 s on 4 vCPUs (AMD EPYC).", "Its runs, timed or not, include those on its reference."]}}